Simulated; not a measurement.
{"fragment": "Ti(N(CH3)2)(NH3)", "formula": "TiC2H9N2", "face": "TiN(100)", "about": "Part of a network of reactions for the thermal atomic layer deposition of TiN on itself. The slab was cut from the crystal at rev-vdW-DF2's lattice (a = 4.230 Å), and is 6.4 Å thick, with its lowest 50% of atoms held and N and Ti outermost. In rev-vdW-DF2 it had the lowest surface energy of 6 endings with the film's own formula, of 6 low-index faces that aren't polar, each in its smallest cell. In rev-vdW-DF2's tests of this slab with Cl, CO and an adatom, a finer k-mesh than the energies' moved an energy of adsorption by up to 0.03 eV (1.4%), a wider cell (where the site was the same) by 0.010 eV (0.5%), and more held layers by 0.12 eV (6.2%), where the percentages are of those energies' mean size. Its low work function can bring the program's warning of density in the vacuum, but 7.5 Å more vacuum moved the energies of NH₃, NH₂ and Br by under 0.001 eV (0.1% of their binding). Vibrations are taken on a rigid slab, so by the reduced mass the stretch of a bond to one of its N, other than H's, can be a quarter or more too low.", "method": "Plane-wave PAW DFT. rev-vdW-DF2 made the structures and vibrations, from starts that learned potentials proposed, and r²SCAN+rVV10, optB88-vdW and RPBE are single points on those structures. optB88-vdW is close kin to rev-vdW-DF2, so their agreement shows little, and RPBE has no dispersion, so it binds large fragments too weakly. A star marks what is adsorbed. Each fragment is alone in its cell on a clean face, where a film that grows is crowded and rough. Energies are electronic, with no zero-point energy unless they say so. The slab is Ti48N48, with its lowest 48 atoms held, in a cell of 1.07 nm² by 25 Å, with a dipole correction. Its k-mesh is 2×2 shifted for structures and 3×3 for energies, which are extrapolated from a Gaussian smearing of 0.2 eV. Each energy had a search for lower electronic states. rev-vdW-DF2's also tested for a magnet, and the other methods have spin only where it found one. Free molecules and solids were relaxed in rev-vdW-DF2 too, in cells and meshes of their own, and each method has one cutoff for them and the slab. Atoms count as bonded within 1.22 times the sum of their covalent radii plus 0.1 Å, and hollows of different stacking aren't told apart. Wavenumbers are with the slab held still, so by the reduced mass the stretch of a bond to one of its atoms is too low, by up to about half where that atom is much the lighter.", "search": "The learned potential PET-MAD relaxed 112 starts, which were made by docking it at random sites. It then tried 96 changes to the lowest. Another learned potential relaxed 144 more starts. DFT relaxed 4 of the proposed structures.", "known_errors": ["Against 9 binding energies of H, O and small molecules on Ru, Rh and Ir, derived from measurements, the mean absolute error was 0.33 eV (29% of the mean size) in rev-vdW-DF2, 0.49 (43%) in r²SCAN+rVV10, 0.33 (29%) in optB88-vdW and 0.29 (25%) in RPBE. In rev-vdW-DF2, all of them were too strong. RPBE's error is mostly that of NH₃ and two alkanes, which it binds too weakly or not at all. In rev-vdW-DF2, 7 differences between them of over 0.2 eV (0.61 on average) were 25% off, and 100% had the right sign. So rev-vdW-DF2 missed our pass mark (0.2 eV and 25%, with differences under 50% off and 85% right in sign). Trends between faces are barely tested. No measured case had a halogen, a precursor or a large ligand, or was on Mo or a compound.", "In all 26 whole reactions that were checked against tabulated enthalpies (of metal halides, carbonyls and RuO₄), all four methods put the way from the gaseous precursor to the film too far uphill, by a mean 1.6 to 1.9 eV a molecule (47% to 57% of the mean size). Their spread doesn't show this error, and how it's shared among the steps is unknown.", "A random 75 early fragments were searched again, about three times as hard and from another seed. In rev-vdW-DF2 that found a state over 0.1 eV lower (3% of a mean formation energy) in 6 of them, by at most 0.8 eV. The larger ones among them had had about 50 to 65 starts on PET-MAD, where later ones have 112."], "formation_energy_eV": {"reaction": "Ti(solid) + 2 CH4(g) + 2 NH3(g) → Ti(N(CH3)2)(NH3)* + 2.5 H2(g)", "rev-vdW-DF2": 0.94, "r²SCAN+rVV10": 1.07, "optB88-vdW": 0.74, "RPBE": 2.74, "range": "2.00 eV, 146% of their mean size (0.33 eV without RPBE)", "signs": "agree"}, "in_rev-vdW-DF2": {"bonded": "Ti to 1 N and 4 Ti; N to 1 Ti", "bonds_to_the_slab_Å": {"Ti1–N(s)": [1.9], "Ti1–Ti(s)": [2.79, 2.88, 3.06, 3.15], "N6–Ti(s)": [2.3]}, "own_bonds_Å": {"Ti1–N6": 2.04, "C2–N6": 1.47, "N6–C7": 1.46, "Ti1–N11": 2.21}, "bader_charge_e": 0.4, "bader_charges_e": {"Ti1": 1.12, "C2": 0.3, "N6": -1.18, "C7": 0.32, "N11": -1.17}, "work_function_eV": {"clean": 3.17, "with_it": 2.38}, "d_band_centre_of_the_bonded_atoms_when_clean_eV": 0.79, "largest_move_of_a_slab_atom_Å": 0.14, "wavenumbers_cm-1": "46 79 83 91 101 137 170 171 217 231 257 271 308 373 398 464 500 516 898 1025 1057 1105 1106 1138 1203 1365 1388 1407 1420 1435 1449 1550 1561 2810 2816 2870 2874 2989 3012 3193 3320 3370", "structure_Å": "Ti1 0.00 0.00 1.90; C2 1.44 -2.39 2.88; H3 2.26 -1.76 2.50; H4 1.68 -3.45 2.64; H5 1.40 -2.31 3.98; N6 0.17 -2.00 2.26; C7 -0.92 -2.77 2.88; H8 -0.80 -3.85 2.67; H9 -0.91 -2.65 3.99; H10 -1.89 -2.44 2.50; N11 0.35 1.82 3.10; H12 0.88 2.39 2.42; H13 0.93 1.73 3.95; H14 -0.50 2.35 3.35; Ti(s) -2.40 -0.39 -0.09; Ti(s) -0.72 2.17 -0.14; Ti(s) 1.91 0.44 -0.09; Ti(s) 0.16 -2.13 -0.04; N(s) -0.25 0.02 0.02"}, "run_times": ["a search for a fragment's poses with the learned potential PET-MAD (110 atoms): 717 s on 16 vCPUs (AMD EPYC).", "relaxations with a learned potential, and not DFT (110 atoms): 40 s on one shared H100.", "rev-vdW-DF2 relaxation of a slab, 5 runs (96 to 110 atoms): 72 to 526 s each on 16 vCPUs (AMD EPYC, Intel Xeon).", "rev-vdW-DF2 single point on a slab, with a search for lower electronic states, 3 runs (96 to 110 atoms): 53 to 472 s each on 16 vCPUs (AMD EPYC, Intel Xeon).", "r²SCAN+rVV10 single point on a slab, with a search for lower electronic states, 2 runs (96 to 110 atoms): 141 to 184 s each on 16 vCPUs (AMD EPYC).", "optB88-vdW single point on a slab, with a search for lower electronic states, 2 runs (96 to 110 atoms): 53 to 118 s each on 16 vCPUs (AMD EPYC, Intel Xeon).", "RPBE single point on a slab, with a search for lower electronic states, 2 runs (96 to 110 atoms): 58 to 125 s each on 16 vCPUs (AMD EPYC, Intel Xeon).", "rev-vdW-DF2 force constants of an adsorbate by finite differences in the DFT code, 3 runs (110 atoms): 429 to 2,092 s each on 16 vCPUs (AMD EPYC, Intel Xeon)."]}